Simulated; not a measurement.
{"formula": "C9H11Cl3N2O3", "space_group": "P-1", "property": "orbital make-up of the electronic states", "method": {"name": "r²SCAN+rVV10, with Löwdin's projections of the states", "program": "our DFT code", "known_error": "In our tests on 61 crystals, our DFT code and VASP agreed within 0.05 eV on a centre and 1 point on a share nine times in ten, but another choice of orbitals often changes a share by 10 to 60% of itself, and typically moves a centre by 0.1 eV, or by 0.3 for an early metal's d and 0.7 for a metal's p."}, "notes": ["Our DFT code projects the states on free atoms' orbitals, made orthogonal by Löwdin's method, and our own script averages over energy, so counts and shares are approximate.", "A shell's centre is the mean energy of the middle 80% of its filled states, over all its element's atoms, and its marks are the means around their 10% and 90% points. Its count includes its share of the bonds, so a formally empty shell has one too.", "What a shell has below the lowest energy that is counted, as in the 2s bands of N, O and F, is left out, so its count can be short.", "Energies are from the valence-band top, and states are counted down to −12 eV. A shell may have gaps between its marks, so its centre is a mean and needn't be a level. Weight in a distant band can pull a mark far out, and the centre too.", "The shares of the highest filled and the lowest empty state are means over any states that are degenerate with them. Those within 0.3 eV can differ, since a flatter band nearby can outweigh that state.", "The remaining notes are on the crystal's structure and ground state.", "In a crystal of molecules, the gap in r²SCAN+rVV10 was typically 35 to 45% narrower than by G₀W₀ in our tests."], "caution": "Some of these results are doubtful; see the notes after them.", "values": {"filled_shells": {"C 2p": {"electrons_per_atom": 2.5, "centre_eV": -5.32, "lower_mark_eV": -9.3, "upper_mark_eV": -2.1}, "H 1s": {"electrons_per_atom": 0.6, "centre_eV": -5.19, "lower_mark_eV": -10.0, "upper_mark_eV": -2.6}, "O 2p": {"electrons_per_atom": 4.5, "centre_eV": -4.74, "lower_mark_eV": -9.2, "upper_mark_eV": -1.7}, "N 2p": {"electrons_per_atom": 3.6, "centre_eV": -4.14, "lower_mark_eV": -9.3, "upper_mark_eV": -0.9}, "Cl 3p": {"electrons_per_atom": 5.0, "centre_eV": -3.19, "lower_mark_eV": -6.9, "upper_mark_eV": -1.8}}, "shares_within_0.3_eV_of_the_valence_band_top_percent": {"C 2p": 45, "N 2p": 37, "O 2p": 13, "H 1s": 2, "Cl 3p": 1, "the rest": 2}, "shares_within_0.3_eV_of_the_conduction_band_bottom_percent": {"Cl 3p": 41, "C 2p": 16, "N 2p": 1, "O 2p": 1, "H 1s": 1, "the rest": 40}, "shares_of_the_highest_filled_state_percent": {"C 2p": 44, "N 2p": 38, "O 2p": 14, "H 1s": 1, "Cl 3p": 1, "the rest": 2}, "shares_of_the_lowest_empty_state_percent": {"Cl 3p": 40, "C 2p": 16, "N 2p": 2, "O 2p": 1, "H 1s": 1, "the rest": 40}}, "structure": {"cell": {"a": 8.081, "b": 8.478, "c": 9.45, "alpha": 102.07, "beta": 103.94, "gamma": 95.38}, "sites": [["C", "2i", 0.1521, 0.0649, 0.385], ["C", "2i", 0.1854, 0.2761, 0.9695], ["C", "2i", 0.2485, 0.119, 0.9968], ["C", "2i", 0.2722, 0.5167, 0.4939], ["C", "2i", 0.2715, 0.975, 0.3341], ["C", "2i", 0.2976, 0.7142, 0.74], ["C", "2i", 0.3181, 0.9964, 0.2025], ["C", "2i", 0.3374, 0.8531, 0.4052], ["C", "2i", 0.3473, 0.6869, 0.5923], ["H", "2i", 0.1321, 0.4961, 0.4732], ["H", "2i", 0.1576, 0.7032, 0.7186], ["H", "2i", 0.1622, 0.0162, 0.9138], ["H", "2i", 0.177, 0.8556, 0.5386], ["H", "2i", 0.3027, 0.4987, 0.3859], ["H", "2i", 0.3244, 0.4254, 0.5506], ["H", "2i", 0.341, 0.6226, 0.7998], ["H", "2i", 0.355, 0.8347, 0.8119], ["H", "2i", 0.3796, 0.1197, 0.9852], ["H", "2i", 0.4877, 0.7039, 0.6136], ["H", "2i", 0.4731, 0.8167, 0.2708], ["O", "2i", 0.2398, 0.1103, 0.1436], ["O", "2i", 0.418, 0.9191, 0.1452], ["O", "2i", 0.4563, 0.7761, 0.36], ["N", "2i", 0.0528, 0.1389, 0.4278], ["N", "2i", 0.2853, 0.814, 0.5169], ["Cl", "2i", 0.0214, 0.7134, -0.003], ["Cl", "2i", 0.1719, 0.274, 0.7784], ["Cl", "2i", 0.3308, 0.4496, 0.0894]], "relaxed_in": "r²SCAN+rVV10", "starting_structure": "a measured one from the Crystallography Open Database"}, "ground_state": {"method": "r²SCAN+rVV10", "program": "our DFT code", "energy_above_hull_meV_per_atom": 299, "magnetic_order": "none"}, "notes_on_the_results": {"notes": ["The rest of the states lies in shells that aren't named, such as most elements' outer s, or in no orbital, as between the atoms. At the conduction-band bottom it is so large that the named shells are a poor description.", "The remaining notes are on the crystal's structure and ground state.", "Its volume ends 9% smaller than in the measured structure from which it began. The calculation leaves out thermal and zero-point expansion."]}, "run_times": {"this_property": ["Our DFT code, r²SCAN+rVV10 single point with density of states (56 atoms, 36 k-points, 7×7×7 k-mesh for the density of states): 2.7 min on 16 vCPUs (Intel Xeon)."]}}